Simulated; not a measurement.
{"formula": "Nb14PdPt", "space_group": "Cmmm", "property": "optical response and colour of a metal", "method": {"name": "r²SCAN", "program": "dft", "known_error": "In our tests on 21 metals, its reflectance near 633 nm missed the measured one by 4 percentage points in the median, but by 19 to 28 in copper, TiN and AuAl₂, and in an earlier test by 38 in VN."}, "notes": ["The spectrum is that of independent particles, without local fields or spin–orbit coupling. The free electrons' damping isn't calculated, but taken as 0.1 eV. The transitions between bands are smeared by 0.1 eV, and their lifetimes, which would smooth peaks and dips, are left out.", "A reflectance is a flat surface's at normal incidence, and the colour is that of its mirror reflection in daylight. They and ε are means over polarisations. The film is free-standing and has that mean ε, and the sunlight is AM1.5G. The sphere is far smaller than the wavelength, and a value for a range is a mean over photon energy.", "The lowest plasmon is taken as the first energy at which ε₁ rises through zero with an ε₂ under 2, or under 5 if that zero is sharp. The strongest peak of energy loss can lie far higher. Over 8 eV ε₁ often grazes zero, so the plasmon can be many eV wide, and another zero could have counted. Its energy hasn't been tested against measurement."], "values": {"unscreened_plasma_energy_of_free_electrons_eV": 5.11, "least_unscreened_plasma_energy_over_polarisations_eV": 4.37, "polarisation_of_plasmon_and_onset": "along a", "lowest_plasmon_eV": 11.32, "interband_onset_eV": null, "reflectance_percent": {"450 nm": 55, "550 nm": 65, "633 nm": 67, "650 nm": 67}, "permittivity_at_633_nm": {"ε1": -12, "ε2": 26}, "interband_ε2": {"0.5 eV": 155, "0.75 eV": 96, "1 eV": 63, "1.25 eV": 44, "1.5 eV": 34, "2 eV": 25, "3 eV": 18, "5 eV": 16}, "plasmonic_quality_−ε1/ε2_at_633_nm": 0.44, "colour_CIELAB": {"L*": 84, "a*": -1, "b*": 8, "C*": 8}, "sunlight_absorbed_by_an_opaque_piece_percent": 30, "daylight_through_a_10_nm_film_percent": 18, "width_of_hyperbolic_range_eV": 0.0, "absorption_of_a_small_sphere_in_water_um2_per_um3": {"400 to 700 nm": 13, "700 to 1350 nm": 3.0}, "mean_interband_ε2_from_800_to_2500_nm": 71}, "structure": {"cell": {"a": 6.644, "b": 9.342, "c": 9.064}, "sites": [["Nb", "2a", 0, 0, 0], ["Nb", "2b", 0.5, 0, 0], ["Nb", "4e", 0.25, 0.25, 0], ["Nb", "4f", 0.25, 0.25, 0.5], ["Nb", "8n", 0, 0.2499, 0.2556], ["Nb", "8o", 0.2497, 0, 0.2522], ["Pd", "2c", 0.5, 0, 0.5], ["Pt", "2d", 0, 0, 0.5]], "relaxed_in": "r²SCAN", "starting_structure": "a calculated one from the Alexandria database"}, "ground_state": {"method": "r²SCAN", "program": "dft", "energy_above_hull_meV_per_atom": 38, "magnetic_order": "none"}, "notes_on_the_results": {"notes": ["The free electrons' plasma energy is 5.11 eV (5.7 along a, 5.2 along b and 4.4 along c). The plasmon is given for light polarised along a, where the crystal conducts best. That polarisation's ε₁ first rises through zero at 4.07 eV, but with an ε₂ of 15 that is too damped to count as a plasmon. The lowest zero that is sharp, or has little loss, is the plasmon at 11.32 eV.", "Up to 8 eV, the mean ε₂ of the transitions between bands has a local peak of 19 at 4.6 eV. For light polarised along a, the ε₂ of the transitions between bands is already over 1 at 0.3 eV, the lowest energy that is looked at, so no onset is given. A clear window, in which it stays under 1 just above the plasmon, is looked for only where the plasmon lies under 5 eV.", "At 633 nm, depending on the polarisation, it reflects 70% along a, 62% along b and 68% along c, a contrast of 8 points.", "The absorption of a small sphere of it in water has no strong, clear peak between 0.5 and 5 eV, but rises to 31 μm² per μm³ by 5 eV. The sphere's plasmon needs ε₁ near −3.5 and a small ε₂.", "From 3.66 eV to 4.30 eV, ε₁ is negative for one polarisation and positive for another, and that is the widest of several such stretches. But to count as hyperbolic it has to be larger in size than ε₂ in both, and no such range is 0.05 eV wide. Within that stretch it comes nearest at 4.11 eV, where ε is 0.18 + 15i along a, 1.1 + 17i along b and −0.95 + 15i along c."]}, "run_times": {"this_property": ["r²SCAN single point with independent-particle optics (16 atoms, 240 k-points, 120-point k-mesh for the optics, 275 bands, k·p interpolation between the k-points): 1.9 min on 16 vCPUs (AMD EPYC)."]}}